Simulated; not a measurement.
{"formula": "Sr2Rh3PtGa4", "space_group": "P-4m2", "property": "electric field gradients and quadrupole couplings", "method": {"name": "r²SCAN", "program": "dft", "known_error": "These runs use's own PAW data, which differ from the ground state's."}, "notes": ["The gradients are for atoms at rest. Vzz is the tensor's principal value of largest size. A coupling is the size of eQVzz/h, for the isotope's tabulated quadrupole moment Q (Stone, IAEA, INDC(NDS)-0833, 2021). A site's number counts its element's sites in the structure's order.", "Spin–orbit coupling is left out, which can move the gradients at and beside Pt. In our tests it moved some heavy elements' by next to nothing, and Bi's in Bi₂Se₃ by over half.", "We haven't compared a gradient at Pt with measurement, so the known error doesn't cover it."], "structure": {"cell": {"a": 4.313, "c": 10.248}, "sites": [["Sr", "2g", 0, 0.5, 0.246], ["Rh", "1a", 0, 0, 0], ["Rh", "2g", 0, 0.5, 0.6244], ["Pt", "1b", 0.5, 0.5, 0], ["Ga", "1c", 0.5, 0.5, 0.5], ["Ga", "1d", 0, 0, 0.5], ["Ga", "2g", 0, 0.5, 0.8721]], "relaxed_in": "r²SCAN", "starting_structure": "a calculated one from the Alexandria database"}, "values": {"sites": {"Sr": {"Vzz_1e21_V_per_m2": 0.27, "asymmetry": 0.23, "isotope": "87Sr", "quadrupole_coupling_size_MHz": 1.96, "highest_NQR_line_MHz": 0.325}, "Rh1": {"Vzz_1e21_V_per_m2": 4.71, "asymmetry": 0.0}, "Rh2": {"Vzz_1e21_V_per_m2": -4.88, "asymmetry": 0.01}, "Pt": {"Vzz_1e21_V_per_m2": 25.5, "asymmetry": 0.0, "Vzz_axis": "along c"}, "Ga1": {"Vzz_1e21_V_per_m2": 0.27, "asymmetry": 0.0, "isotope": "69Ga", "quadrupole_coupling_size_MHz": 1.1, "highest_NQR_line_MHz": 0.55}, "Ga2": {"Vzz_1e21_V_per_m2": 0.34, "asymmetry": 0.0, "isotope": "69Ga", "quadrupole_coupling_size_MHz": 1.39, "highest_NQR_line_MHz": 0.694}, "Ga3": {"Vzz_1e21_V_per_m2": -4.92, "asymmetry": 0.14, "isotope": "69Ga", "quadrupole_coupling_size_MHz": 20.3, "highest_NQR_line_MHz": 10.2}}}, "ground_state": {"method": "r²SCAN", "program": "dft", "energy_above_hull_meV_per_atom": 40, "magnetic_order": "none"}, "notes_on_the_results": {"notes": ["By Löwdin's projections in the DFT code, Pt's d orbitals hold 9.01 electrons, and dxy + dx²−y² − (dxz + dyz)/2 − dz² is −0.10, with z along the axis of Vzz. These counts move charge from anions to cations, so they compare only between sites with like neighbours, and to about 0.03 electron. A positive imbalance makes Vzz more positive, but uneven p orbitals, which aren't counted, often outweigh it.", "The gradient at Pt is what is left of large parts that cancel.", "At Sr, Rh1, Rh2, Ga1, Ga2 and Ga3, a coarser mesh of k-points may change the gradient by up to a quarter, or by 0.04 × 10²¹ V/m² where it is small."]}, "run_times": {"this_property": ["r²SCAN single point with electric field gradients (10 atoms, 2,048 k-points): 3.2 min on 4 vCPUs (Intel Xeon).", "r²SCAN single point with electric field gradients on a coarser k-mesh as a check (10 atoms, 968 k-points): 97 s on 4 vCPUs (Intel Xeon).", "r²SCAN single point (10 atoms, 486 k-points): 44 s on 4 vCPUs (AMD EPYC).", "Together these used 22 vCPU-minutes."]}}